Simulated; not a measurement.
{"formula": "CaIn3Sn", "space_group": "Cmcm", "property": "electric field gradients and quadrupole couplings", "method": {"name": "r²SCAN", "program": "dft", "known_error": "In our tests on 74 crystals, 83 quadrupole couplings of various elements lay typically 10% from the measured ones, and within 25% four times in five, though small ones can be far off."}, "notes": ["The gradients are for atoms at rest. Vzz is the tensor's principal value of largest size. A coupling is the size of eQVzz/h, for the isotope's tabulated quadrupole moment Q (Stone, IAEA, INDC(NDS)-0833, 2021). A site's number counts its element's sites in the structure's order.", "Spin–orbit coupling is left out, which can move the gradients at and beside In and Sn. In our tests it moved some heavy elements' by next to nothing, and Bi's in Bi₂Se₃ by over half.", "The remaining notes are on the crystal's structure and ground state.", "r²SCAN puts grey tin, the reference for Sn, about 0.1 eV per atom too far below white tin, the metal (against the real difference in Mehl et al., arXiv:2010.07168). So a metal's formation energy can be about 0.1 eV too high for each Sn atom, as our fit to measured intermetallics also finds, with a wide scatter. That changes its energy above the hull only where elemental Sn is a competing phase."], "caution": "Some of these results are doubtful; see the notes after them.", "values": {"sites": {"Ca": {"Vzz_1e21_V_per_m2": 0.86, "asymmetry": 0.53, "isotope": "43Ca", "quadrupole_coupling_size_MHz": 0.846, "highest_NQR_line_MHz": 0.176}, "In1": {"Vzz_1e21_V_per_m2": -15.5, "asymmetry": 0.5, "Vzz_axis": "along b (towards a neighbouring Sn)", "isotope": "115In", "quadrupole_coupling_size_MHz": 288, "highest_NQR_line_MHz": 47.1}, "In2": {"Vzz_1e21_V_per_m2": -6.17, "asymmetry": 0.94, "Vzz_axis": "towards a neighbouring In", "isotope": "115In", "quadrupole_coupling_size_MHz": 115, "highest_NQR_line_MHz": 17.7}, "Sn": {"Vzz_1e21_V_per_m2": -7.07, "asymmetry": 0.05}}}, "structure": {"cell": {"a": 4.757, "b": 16.581, "c": 6.89}, "sites": [["Ca", "4c", 0, 0.214, 0.25], ["In", "4c", 0, 0.0167, 0.25], ["In", "8f", 0, 0.4038, 0.5127], ["Sn", "4c", 0, 0.8425, 0.25]], "relaxed_in": "r²SCAN", "starting_structure": "a calculated one from the Alexandria database"}, "ground_state": {"method": "r²SCAN", "program": "dft", "energy_above_hull_meV_per_atom": 52, "magnetic_order": "none"}, "notes_on_the_results": {"notes": ["By Löwdin's projections, In1's p orbital along the axis of Vzz holds 0.70 electrons, and the two across it 0.53 each on average; In2's p orbital along the axis of Vzz holds 0.72 electrons, and the two across it 0.60 each on average. These counts move charge from anions to cations, so they compare only between sites with like neighbours, and to about 0.03 electron. In our tests an imbalance of under 0.2 electron followed the gradient poorly.", "At Ca and Sn, a coarser mesh of k-points may change the gradient by up to a quarter, or by 0.04 × 10²¹ V/m² where it is small.", "Where the asymmetry is near 1, Vzz's sign and axis say little.", "The remaining notes are on the crystal's structure and ground state.", "The crystal's relaxation began in space group Cmc2_1 with 10 atoms in the primitive cell, and ended within 0.03 Å of the higher symmetry of space group Cmcm."]}, "run_times": {"this_property": ["r²SCAN single point with electric field gradients, 2 runs (10 atoms): 22 s (756 k-points) and 43 s (1,512 k-points) on 16 vCPUs (AMD EPYC).", "r²SCAN single point (10 atoms, 320 k-points): 66 s on 4 vCPUs (AMD EPYC).", "Together these used 22 vCPU-minutes."]}}